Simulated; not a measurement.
{"formula": "C10H10Br8N2Sn", "space_group": "P-1", "property": "relaxed structure and formation energy", "method": {"name": "r²SCAN+rVV10", "program": "dft", "known_error": "On molecular and organic crystals with hydrogen in our tests, none with a Hubbard U, it put 14 formation energies 0.1 eV per atom below their measured enthalpies, and made volumes 5% too small, on average. Its competing phases and elements may have used any of our builds. Put on one zero, their energies agreed within 0.13 meV per atom in nine of ten, but about one magnetic run in fifty ended in another state."}, "notes": ["The values with spin–orbit coupling rest on a further run, with no atom moved. All the others leave it out.", "The hull is built from a list of measured and predicted phases of these elements, in the same method. Most of those were relaxed by a learned potential and then loosely by DFT, which in a few left the potential's cell as it was.", "The formation energy leaves out zero-point energy, which matters with so much hydrogen, and in our tests those of compounds rich in N–H bonds lay 0.06 to 0.19 eV per atom below their measured enthalpies.", "The cohesive energy is relative to free atoms, and not to free molecules.", "An organic compound can lie far above the hull and still keep, since its bonds change only over high barriers.", "The groups are judged by their atoms' distances, and leave out bonds to metals.", "A label such as H1 counts that element's sites, in the structure's order.", "Our list of phases has no other structure of this formula, so none was compared.", "In a crystal of molecules, the gap in r²SCAN+rVV10 was typically 35 to 45% narrower than by G₀W₀ in our tests."], "values": {"formation_energy_eV_per_atom": -0.217, "energy_above_hull_meV_per_atom": 182, "cohesive_energy_eV_per_atom": 4.26, "band_gap_eV": 2.47, "gap_is_direct": false, "least_direct_gap_eV": 2.58, "density_g_per_cm3": 3.09, "volume_Å3_per_atom": 15.9, "magnetic_order": "none", "formation_energy_with_spin_orbit_eV_per_atom": -0.216, "band_gap_with_spin_orbit_eV": 2.43, "least_direct_gap_with_spin_orbit_eV": 2.53, "covalent_groups_of_non_metals_per_formula_unit": {"C5H5BrN": 2}, "dimensions_of_bonding": 0, "is_polar": false, "nearest_neighbours_Å": {"N–H": 1.03, "H–C": 1.08, "N–C": 1.34, "C–Br": 1.87, "H–Br": 2.37, "Sn–Br": 2.61}, "neighbours": {"N": "1 H at 1.03 Å and 2 C at 1.34 and 1.35 Å (C–N–C 122°)", "H1, H2, H3 and H4": "1 C at 1.08 Å", "H5": "1 N at 1.03 Å, facing 1 Br at 2.37 Å (N–H···Br 154°)", "Sn": "6 Br (2 at 2.61, 2 at 2.62 and 2 at 2.65 Å) [SnBr₆ octahedron]", "C1, C3 and C5": "1 H at 1.08 Å and 2 C at 1.38 to 1.39 Å (C–C–C 118 to 120°)", "C2": "1 N at 1.34 Å, 1 C at 1.38 Å (N–C–C 120°) and 1 Br at 1.87 Å", "C4": "1 H at 1.08 Å, 1 N at 1.35 Å and 1 C at 1.38 Å (N–C–C 120°)", "Br1 and Br3": "1 Sn at 2.61 to 2.62 Å", "Br2": "1 C at 1.87 Å", "Br4": "1 H at 2.37 Å (bonded to another atom) and 1 Sn at 2.65 Å"}, "lowest_mixture_of_other_formulas": [{"formula": "(NH4)2SnBr6", "space_group": "Fm-3m", "share_of_atoms": 0.548, "formation_energy_eV_per_atom": -0.666, "structure_is_from": "OQMD"}, {"formula": "C", "share_of_atoms": 0.323}, {"formula": "HBr", "space_group": "Cmc2_1", "share_of_atoms": 0.129, "formation_energy_eV_per_atom": -0.264, "structure_is_from": "the Materials Project"}], "energy_above_that_mixture_meV_per_atom": 182}, "measured": ["Measured at an unlisted temperature: a = 7.404 Å, b = 8.339 Å, c = 9.430 Å, α = 73.14°, β = 67.98° and γ = 82.44° (Ali et al., Acta Crystallographica E, 2008; COD 2218341). The relaxed volume is 4.5% smaller. In the measured cell, the relaxed fractional coordinates put every atom but H within 0.25 Å of its measured place, and every H within 0.43 Å. A measured place of H is often rough, above all where it was found with X-rays, which hardly see H and put it too near the atom that it is bonded to. One C atom's nearest C in the measured crystal lies at 1.34 Å, and in the relaxed one those two lie 1.38 Å apart. Either the calculation or the measurement may be at fault, since published coordinates are often much less sure than the cell.", "Measured: volume 16.66 Å³/atom (293 K, diffraction)."], "structure": {"cell": {"a": 7.287, "b": 8.195, "c": 9.372, "alpha": 72.3, "beta": 67.65, "gamma": 82.19}, "sites": [["N", "2i", 0.4519, 0.6533, 0.2762], ["H", "2i", 0.126, 0.3813, 0.5791], ["H", "2i", 0.2743, 0.2004, 0.3894], ["H", "2i", 0.3438, 0.3817, 0.9363], ["H", "2i", 0.4559, 0.682, 0.8729], ["H", "2i", 0.5044, 0.7741, 0.2479], ["Sn", "1a", 0, 0, 0], ["C", "2i", 0.2388, 0.4299, 0.4623], ["C", "2i", 0.3058, 0.5942, 0.418], ["C", "2i", 0.3235, 0.3302, 0.3561], ["C", "2i", 0.463, 0.4418, 0.8277], ["C", "2i", 0.4727, 0.3951, 0.2095], ["Br", "2i", 0.0598, 0.669, 0.0976], ["Br", "2i", 0.2051, 0.7396, 0.551], ["Br", "2i", 0.2228, 0.0559, 0.142], ["Br", "2i", 0.3121, 0.021, 0.7322]], "relaxed_in": "r²SCAN+rVV10", "before_relaxation": {"source": "a measured one from the Crystallography Open Database", "space_group": "P-1", "cell": {"a": 7.404, "b": 8.339, "c": 9.43, "alpha": 73.14, "beta": 67.98, "gamma": 82.44}, "sites": [["N", "2i", 0.4316, 0.6687, 0.2775], ["H", "2i", 0.1604, 0.3961, 0.5676], ["H", "2i", 0.3119, 0.2335, 0.3906], ["H", "2i", 0.3775, 0.3746, 0.9183], ["H", "2i", 0.4428, 0.656, 0.8526], ["H", "2i", 0.4575, 0.7732, 0.2501], ["Sn", "1a", 0, 0, 0], ["C", "2i", 0.251, 0.4422, 0.4679], ["C", "2i", 0.2936, 0.6051, 0.4207], ["C", "2i", 0.345, 0.345, 0.3629], ["C", "2i", 0.472, 0.423, 0.822], ["C", "2i", 0.49, 0.41, 0.216], ["Br", "2i", 0.0601, 0.68, 0.0961], ["Br", "2i", 0.1761, 0.7489, 0.5516], ["Br", "2i", 0.2121, 0.0612, 0.1438], ["Br", "2i", 0.3082, 0.0169, 0.7426]]}}, "notes_on_the_results": {"notes": ["DFT reaches this structure both by itself and after a learned potential has taken the relaxation's first steps. No distortion of lower symmetry was looked for, except any that an order of spins or orbitals brings, so the crystal may be unstable against one.", "The strongest bonds, judged by their lengths, form separate C₅H₅NBr and SnBr₆ groups, and the shortest contact between those is H–Br at 2.37 Å. Between atoms other than H it is N–Br at 3.33 Å.", "The formation energy is relative to N₂ molecules, H₂ molecules, grey Sn, graphite and solid Br₂.", "No moments survive from a start with parallel spins.", "The band gap is indirect, from the zone-boundary point k = (0, 0.5, 0.5) to Γ. The least direct gap lies at a point near k = (0.09, 0.25, 0.16). Here k is in the reciprocal axes of the conventional cell."]}, "run_times": {"relaxation_and_ground_state": ["The learned potential PET-MAD, first guess at the structure, which DFT may not use (31 atoms): 19 s on 4 vCPUs (Intel Xeon).", "r²SCAN+rVV10 single point, 3 runs (31 atoms, 18 k-points): from 11 s to 33 s (both of those: spin-polarised) on 16 vCPUs, summing to 55 s.", "r²SCAN+rVV10 relaxation, 4 runs (31 atoms): from 12 s (18 k-points, 5 steps) to 21 s (18 k-points, 10 steps) on 16 vCPUs (AMD EPYC), summing to 63 s.", "r²SCAN+rVV10 single point with band energies, 3 runs (31 atoms, 24 k-points): from 9 s (bands at 15 k-points) to 35 s (bands at 84 k-points) on 16 vCPUs, summing to 54 s.", "r²SCAN+rVV10+SOC single point with band energies (31 atoms, 18 k-points, bands at 14 k-points): 19 s on 16 vCPUs (AMD EPYC).", "Together these used 52 vCPU-minutes."]}}